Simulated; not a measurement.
{"formula": "Sc2Fe3Si", "space_group": "P6_3/mmc", "property": "electric field gradients and quadrupole couplings", "method": {"name": "r²SCAN", "program": "dft", "known_error": "In our tests on 74 crystals, none a known magnet or with a U, 83 quadrupole couplings lay typically 10% from the measured ones, but small ones can be far off, and in four salts with nearly degenerate d orbitals Fe's Mössbauer splittings were mostly 1.6 to 3 times too large."}, "notes": ["The gradients are for atoms at rest. Vzz is the tensor's principal value of largest size. A coupling is the size of eQVzz/h, for the isotope's tabulated quadrupole moment Q (Stone, IAEA, INDC(NDS)-0833, 2021).", "The gradients are those of the magnetic state, whose order, uneven filling of the orbitals or slight distortion can give a site a gradient or an asymmetry that the structure's symmetry forbids. Where it makes a site's atoms differ, the largest is given. An NQR line leaves out the hyperfine field of that order, which would split it.", "The remaining notes are on the crystal's structure and ground state.", "r²SCAN can give a metal moments that are too large, or that the real one lacks, and can choose the wrong order."], "caution": "Some of these results are doubtful; see the notes after them.", "structure": {"cell": {"a": 4.994, "c": 8.052}, "sites": [["Sc", "4f", "1/3", "2/3", 0.0607], ["Fe", "6h", 0.8297, 0.6594, 0.25], ["Si", "2a", 0, 0, 0]], "relaxed_in": "r²SCAN", "starting_structure": "a calculated one from the Materials Project"}, "values": {"sites": {"Sc": {"Vzz_1e21_V_per_m2": -0.94, "asymmetry": 0.0, "Vzz_axis": "along c (towards a neighbouring Sc)", "isotope": "45Sc", "quadrupole_coupling_size_MHz": 4.99, "highest_NQR_line_MHz": 1.07}, "Fe": {"Vzz_1e21_V_per_m2": -6.17, "asymmetry": 0.04}, "Si": {"Vzz_1e21_V_per_m2": -2.14, "asymmetry": 0.0}}}, "ground_state": {"method": "r²SCAN", "program": "dft", "energy_above_hull_meV_per_atom": 0, "magnetic_order": "antiferromagnetic"}, "notes_on_the_results": {"notes": ["At Fe and Si, a coarser mesh of k-points may change the gradient by up to a quarter, or by 0.04 × 10²¹ V/m² where it is small."]}, "run_times": {"this_property": ["r²SCAN single point with electric field gradients, 2 runs (12 atoms, spin-polarised): 29 s (600 k-points) and 37 s (1,352 k-points) on 16 vCPUs (AMD EPYC)."]}}